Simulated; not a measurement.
{"formula": "BiCuTeO6", "space_group": "P2/c", "property": "electric field gradients and quadrupole couplings", "method": {"name": "r²SCAN+U (U = 3 eV on Cu)", "program": "dft", "known_error": "In our tests on 74 crystals, none a known magnet or with a U, 83 quadrupole couplings lay typically 10% from the measured ones, but small ones can be far off, and in four salts with nearly degenerate d orbitals Fe's Mössbauer splittings were mostly 1.6 to 3 times too large."}, "notes": ["The gradients are for atoms at rest. Vzz is the tensor's principal value of largest size. A coupling is the size of eQVzz/h, for the isotope's tabulated quadrupole moment Q (Stone, IAEA, INDC(NDS)-0833, 2021, and for Bi arXiv:2503.19488). A site's number counts its element's sites in the structure's order. The gradients are calculated with harder PAW data than usual, which can change the gradients at elements other than Bi by about a tenth.", "Spin–orbit coupling is left out, which can move the gradients at and beside Bi and Te. In our tests it moved some heavy elements' by next to nothing, and Bi's in Bi₂Se₃ by over half.", "The gradients are those of the magnetic state, whose order, uneven filling of the orbitals or slight distortion can give a site a gradient or an asymmetry that the structure's symmetry forbids. Where it makes a site's atoms differ, the largest is given. An NQR line leaves out the hyperfine field of that order, which would split it.", "The remaining notes are on the crystal's structure and ground state.", "In our tests on ten oxides and oxychlorides of divalent Cu, the gap in r²SCAN with a U missed measured ones by 0.4 eV on average, and was from 1.0 too narrow to 0.4 too wide.", "r²SCAN+U can choose the wrong magnetic order, or give one to a crystal that really has none.", "Where Cu is beyond divalent, the gap and the moments can be false: r²SCAN with a U gave both to LaCuO₃, whose films are paramagnetic metals (Wang et al., arXiv:2504.07369, 2025).", "With a U, an order of the d orbitals can distort a crystal far more than it really does."], "caution": "Some of these results are doubtful; see the notes after them.", "structure": {"cell": {"a": 5.633, "b": 9.639, "c": 10.259, "beta": 116.56}, "sites": [["Bi", "2e", 0, 0.1428, 0.25], ["Bi", "2f", 0.5, 0.666, 0.25], ["Cu", "4g", 0.2828, 0.3122, 0.0469], ["Te", "2e", 0, 0.4638, 0.25], ["Te", "2f", 0.5, 0.993, 0.25], ["O", "4g", 0.2041, 0.4668, 0.1427], ["O", "4g", 0.2261, 0.3143, 0.3734], ["O", "4g", 0.2438, 0.3965, 0.8739], ["O", "4g", 0.249, 0.1462, 0.1362], ["O", "4g", 0.2808, 0.1451, 0.6237], ["O", "4g", 0.2998, 0.0048, 0.3625]], "relaxed_in": "r²SCAN+U (U = 3 eV on Cu)", "starting_structure": "a guess, made by putting other elements into a known structure and scaling its cell"}, "values": {"sites": {"Bi1": {"Vzz_1e21_V_per_m2": 42.1, "asymmetry": 0.08, "Vzz_axis": "along c", "isotope": "209Bi", "quadrupole_coupling_size_MHz": 430, "highest_NQR_line_MHz": 71.5}, "Bi2": {"Vzz_1e21_V_per_m2": -32.9, "asymmetry": 0.33, "Vzz_axis": "along b", "isotope": "209Bi", "quadrupole_coupling_size_MHz": 336, "highest_NQR_line_MHz": 55.5}, "Cu": {"Vzz_1e21_V_per_m2": -14.9, "asymmetry": 0.44, "isotope": "63Cu", "quadrupole_coupling_size_MHz": 79.3, "highest_NQR_line_MHz": 40.9}, "Te1": {"Vzz_1e21_V_per_m2": -6.53, "asymmetry": 0.42}, "Te2": {"Vzz_1e21_V_per_m2": 2.67, "asymmetry": 0.79}, "O1": {"Vzz_1e21_V_per_m2": -11.9, "asymmetry": 0.98, "isotope": "17O", "quadrupole_coupling_size_MHz": 7.35, "highest_NQR_line_MHz": 1.95}, "O2": {"Vzz_1e21_V_per_m2": -11.4, "asymmetry": 0.59, "isotope": "17O", "quadrupole_coupling_size_MHz": 7.09, "highest_NQR_line_MHz": 2.01}, "O3": {"Vzz_1e21_V_per_m2": 10.4, "asymmetry": 0.96, "isotope": "17O", "quadrupole_coupling_size_MHz": 6.46, "highest_NQR_line_MHz": 1.72}, "O4": {"Vzz_1e21_V_per_m2": -11.4, "asymmetry": 0.53, "isotope": "17O", "quadrupole_coupling_size_MHz": 7.07, "highest_NQR_line_MHz": 2.02}, "O5": {"Vzz_1e21_V_per_m2": 12.4, "asymmetry": 0.4, "isotope": "17O", "quadrupole_coupling_size_MHz": 7.68, "highest_NQR_line_MHz": 2.24}, "O6": {"Vzz_1e21_V_per_m2": -12.9, "asymmetry": 0.87, "isotope": "17O", "quadrupole_coupling_size_MHz": 8.0, "highest_NQR_line_MHz": 2.16}}}, "ground_state": {"method": "r²SCAN+U", "program": "dft", "energy_above_hull_meV_per_atom": 169, "magnetic_order": "antiferromagnetic"}, "notes_on_the_results": {"notes": ["By Löwdin's projections, Bi1's p orbital along the axis of Vzz holds 0.52 electrons, and the two across it 0.56 each on average; Bi2's p orbital along the axis of Vzz holds 0.54 electrons, and the two across it 0.48 each on average. These counts move charge from anions to cations, so they compare only between sites with like neighbours, and to about 0.03 electron. In our tests an imbalance of under 0.2 electron followed the gradient poorly.", "Where the asymmetry is near 1, Vzz's sign and axis say little.", "The remaining notes are on the crystal's structure and ground state.", "The crystal's relaxation began in space group P-31c with 18 atoms in the primitive cell, and didn't keep that symmetry.", "Against the structure on which the magnetic orders were first compared, the lowest one's relaxation strains the crystal by up to 5.7% and shifts atoms by up to 0.88 Å.", "The electrons with a U may settle in several states, and this is the lowest that a search found in this cell.", "The ground state's band edges weren't searched for again with spin–orbit coupling, so its gap with that may be too wide."]}, "run_times": {"this_property": ["r²SCAN+U single point with electric field gradients (72 atoms, 192 k-points, spin-polarised, 800 eV cutoff): 27 min on 32 vCPUs (Intel Xeon).", "r²SCAN+U single point (72 atoms, 192 k-points, spin-polarised): 9.7 min on 32 vCPUs (Intel Xeon).", "Together these used 20 vCPU-hours."]}}